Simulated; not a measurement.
{"formula": "Pd2MnSn", "space_group": "Fm-3m", "property": "relaxed structure and ground state", "method": {"name": "optB88-vdW", "program": "VASP 6.6.1", "in_general": "The crystal is relaxed with density functional theory in VASP, a plane-wave PAW code, using optB88-vdW, a nonlocal van der Waals functional, with spin. DFT starts from a learned potential's guess (PET-MAD or PET-OMat) where that lies near the starting structure, and from the starting structure too where the guess goes far. A few collinear magnetic orders are tried wherever a moment survives, and the relaxation keeps the starting symmetry unless such an order lowers it. All this is at 0 K, for perfectly ordered crystals, without zero-point energy, spin–orbit coupling or a Hubbard U. VASP gives the energies, forces and stresses, and our own optimiser moves the atoms and the cell, with the stress corrected for the finite cutoff.", "caveats": ["This functional's exchange is a GGA's, which makes a magnetic insulator's gap far too narrow, or closes it. In our test rev-vdW-DF2 gave NiCl₂ 1.0 eV, where HSE06 gave 4.2."]}, "notes": ["This functional's exchange is a GGA's, which makes a magnetic insulator's gap far too narrow, or closes it. In our test rev-vdW-DF2 gave NiCl₂ 1.0 eV, where HSE06 gave 4.2."], "values": {"volume_Å3_per_atom": 16.51, "density_g_per_cm3": 9.72, "formation_energy_eV_per_atom": -0.356, "band_gap_eV": 0.0, "magnetic_order": "ferromagnetic", "net_spin_moment_μB_per_formula_unit": 4.15, "largest_atomic_spin_moment_μB": 3.93}, "structure": {"cell": {"a": 6.416}, "sites": [["Pd", "8c", 0.25, 0.25, 0.25], ["Mn", "4a", 0, 0, 0], ["Sn", "4b", 0.5, 0.5, 0.5]], "relaxed_in": "optB88-vdW", "starting_structure": "a measured one from the Crystallography Open Database", "before_relaxation": {"space_group": "Fm-3m", "cell": {"a": 6.383}, "sites": [["Pd", "8c", 0.25, 0.25, 0.25], ["Mn", "4a", 0, 0, 0], ["Sn", "4b", 0.5, 0.5, 0.5]]}}, "measured": ["Measured at an unlisted temperature: a = 6.383 Å (Physica Status Solidi, Sectio A: Applied Research 3, 959, 1970; COD 1538726). The relaxed volume is 1.6% larger."], "notes_on_the_results": {"notes": ["Relaxed Pd₂MnSn: space group Fm-3m, 4 atoms in the primitive cell, 16.51 Å³ per atom, 9.72 g/cm³", "Neighbours: Pd has 4 Mn at 2.78 Å, 4 Sn at 2.78 Å and 6 Pd at 3.21 Å. Mn has 8 Pd at 2.78 Å and 6 Sn at 3.21 Å. Sn has 8 Pd at 2.78 Å and 6 Mn at 3.21 Å.", "Formation energy: −0.356 eV per atom, from fcc Pd (space group Fm-3m, ferromagnetic in optB88-vdW, unlike the real metal), antiferromagnetic γ-Mn (space group I4/mmm, not its usual form) and grey Sn (space group Fd-3m).", "Magnetism: ferromagnetic, with a net moment of 4.15 μB per formula unit (μ₀M = 0.732 T). The moments within atomic spheres, whose radii are about 0.4 of each atom's shortest bond and so grow with it, are Pd 0.08, Mn 3.93, Sn −0.03 μB.", "This is the lowest state found from five collinear starts. On the structure relaxed from parallel spins, rougher runs with fewer k-points give the states these energies in meV per Mn, by the share of Mn–Mn pairs that are opposed: parallel, 0; 2/3 at 4.54 Å and 1/3 at 6.42 Å, +27; 1/4 at 4.54 Å and half at 6.42 Å, +34; half at 4.54 Å and all at 6.42 Å, +36. With each relaxed and with the full k-points, the best other state of short period lies 34 meV per Mn higher. An order that turns over less often, as with two layers up and two down, or unevenly, as with one spin in four, lies closer to parallel spins, at +27 meV per Mn in the rougher runs, but isn't counted as the best other state. The list leaves out further states, from +64 up.", "Band gap (optB88-vdW): none, so it is a metal. The density of states at the Fermi level, averaged over about 0.1 eV, is 0.45 per eV per atom. Its spin polarisation is 15%, in favour of the minority spin."]}, "run_times": {"this_calculation": ["VASP, optB88-vdW single point, 7 runs (spin-polarised): from 25 s (4 atoms, 432 k-points, light settings) to 2.9 min (8 atoms, 392 k-points) on 16 vCPUs, summing to 9.2 min.", "VASP, optB88-vdW single point, 2 runs (16 atoms, 128 k-points, spin-polarised, light settings): 3.4 to 3.9 min each on 32 vCPUs (AMD EPYC).", "The learned potential PET-OMat, finite-difference Hessian to precondition DFT's relaxation, 4 runs: from 8 s (4 atoms) to 14 s (8 atoms) on 4 vCPUs (AMD EPYC), summing to 42 s.", "VASP, optB88-vdW relaxation, 4 runs (spin-polarised, 3 steps): from 2.2 min (4 atoms, 7×7×7 k-mesh) to 10 min (8 atoms, 392 k-points) on 16 vCPUs, summing to 27 min.", "VASP, optB88-vdW single point with band energies (4 atoms, 12×12×12 k-mesh, bands at 72 k-points, spin-polarised): 2.1 min on 16 vCPUs (Intel Xeon).", "Together these used 14 vCPU-hours."]}}